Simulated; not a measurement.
{"formula": "YCo2GeP", "space_group": "I4mm", "property": "magnetocrystalline anisotropy and orbital moments", "method": {"name": "r²SCAN with spin–orbit coupling, in the projected form, by second variation, summed by tetrahedra, without the spins' canting", "program": "dft", "known_error": "On 20 ferromagnetic metals in our tests, given their measured structures and orders, it had the measured easy direction for 16 and the anisotropy constant within a factor of two for 10, but another order can reverse its sign. r²SCAN has no unique form for spins that can tilt. On 60 random magnets with small cells, in the DFT code but with smearing, older PAW data and coarser k-meshes, the spin–orbit part in its multicollinear form, which we trust less, differed from the projected form's by a median of 21%, and had the other sign for 6."}, "notes": ["The anisotropy is for 0 K, and includes the dipolar energy. We haven't tested the orbital moments against measurements.", "The remaining notes are on the crystal's structure and ground state.", "r²SCAN can give a metal moments that are too large, or that the real one lacks, and can choose the wrong order."], "values": {"anisotropy_constant_MJ_per_m3": -0.48, "anisotropy_energy_meV_per_magnetic_atom": -0.11, "easy_plane_at_right_angles_to": "c", "direction_is_clear_of_the_k_point_error": true, "field_that_turns_it_out_of_the_plane_T": 5.4, "spin_magnetisation_T": 0.22, "orbital_moments_μB": {"spins along c": {"Y": -0.004, "Co": 0.027}, "spins along a": {"Y": -0.006, "Co": 0.022}}}, "structure": {"cell": {"a": 3.923, "c": 9.569}, "sites": [["Y", "2a", 0, 0, 0], ["Co", "4b", 0, 0.5, 0.2396], ["Ge", "2a", 0, 0, 0.3702], ["P", "2a", 0, 0, 0.6334]], "relaxed_in": "r²SCAN", "starting_structure": "a calculated one from the Open Quantum Materials Database"}, "ground_state": {"method": "r²SCAN", "program": "dft", "energy_above_hull_meV_per_atom": 0, "magnetic_order": "ferromagnetic"}, "notes_on_the_results": {"notes": ["Spin–orbit coupling is added to the collinear state by second variation. In r²SCAN the spin moments within atomic spheres are Co 0.78 μB.", "The spins lie in the plane at right angles to c. Along c they cost 0.111 meV per magnetic atom more, so K = −0.48 MJ/m³, to within about 0.01 from the k-points and how they are summed.", "In meV per magnetic atom, the energy along a less that along c is made of −0.111 from spin–orbit coupling in second variation with smearing, +0.004 from removing the smearing and −0.004 from the dipolar fields between the atoms (without a sample's shape). Half the change in each element's spin–orbit energy is Y −0.011, Co −0.113, Ge +0.014, P +0.002. That splits what two elements cause together equally between them, and would add up to the first part if second order were exact.", "Orbital moments are means over a site's atoms, projected on orthogonalised (Löwdin) atomic orbitals, in second variation, and positive where parallel to the atom's spin.", "As a magnet it has no easy axis, and so no magnetic hardness.", "The dipolar part is summed over the spin density of the run without spin–orbit coupling. It leaves out each atom's field on itself, taking an atom to be all the points that lie nearest to it.", "In its projected form, r²SCAN sees the spin density only along the direction that is being tested, so a tilt of the spins away from that direction has no exchange field. Symmetry lets the spins cant when they lie along some of these directions. The projected form leaves out the energy of that canting, which can exceed the whole anisotropy, and reverse its sign.", "The finest k-mesh has 4,096 points. The directions' energies are summed on it by tetrahedra, which have no smearing but converge more slowly with the k-mesh. The density, the spin and orbital moments and the elements' shares have a Gaussian smearing of 0.1 eV. The PAW data and the cutoff, of 561 eV, are the defaults of the DFT code."]}, "run_times": {"this_property": ["r²SCAN single point (5 atoms, 512 k-points, spin-polarised): 17 s on 4 vCPUs (Intel Xeon).", "NumPy and SciPy, dipolar sum over the spin density: 3 s on 4 vCPUs (Intel Xeon).", "r²SCAN single point with force-theorem magnetic anisotropy, continued from the converged state, 2 runs (5 atoms, 512 k-points, spin-polarised): 39 s and 2.1 min (4,096-point k-mesh for the non-self-consistent bands) on 4 vCPUs (Intel Xeon).", "Together these used 12 vCPU-minutes."]}}